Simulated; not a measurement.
{"formula": "Ba2Ga6O11", "space_group": "Pnnm", "property": "point defect", "of": {"defect": "Cl on O's site", "site": ["O", "4g", 0.0605, 0.2989, 0]}, "method": {"name": "HSE06 supercell at one k-point, with the atoms held where r²SCAN left them after a search in PBEsol, and corrected for its size", "program": "VASP 6.6.1, with our DFT code for the band gap and the permittivities, and pydefect 0.10.1 for the correction"}, "notes": ["Only the nearest neighbours are listed, so longer bonds may be left out.", "The remaining notes are on the crystal's structure and ground state.", "The gap in r²SCAN is typically 20 to 30% too narrow, by our tests."], "caution": "Some of these results are doubtful; see the notes after them.", "values": {"host_band_gap_eV": 4.54, "stable_charges": [1, -1], "further_charges_may_be_stable": true, "transition_levels": [{"charges": "+1/-1", "above_valence_band_eV": 4.09, "below_conduction_band_eV": 0.45}]}, "structure": {"cell": {"a": 5.096, "b": 22.998, "c": 8.805}, "sites": [["Ba", "4g", 0.0335, 0.155, 0], ["Ba", "4g", 0.3936, 0.6402, 0], ["Ga", "2a", 0, 0, 0], ["Ga", "2c", 0, 0.5, 0], ["Ga", "4e", 0, 0, 0.3328], ["Ga", "8h", 0.0103, 0.4272, 0.3207], ["Ga", "8h", 0.1137, 0.2868, 0.2058], ["O", "4g", 0.0605, 0.2989, 0], ["O", "4g", 0.3275, 0.0546, 0], ["O", "4g", 0.3279, 0.456, 0], ["O", "8h", 0.0063, 0.6529, 0.3208], ["O", "8h", 0.0278, 0.7835, 0.2632], ["O", "8h", 0.1442, 0.951, 0.1633], ["O", "8h", 0.1777, 0.548, 0.1576]], "relaxed_in": "r²SCAN", "starting_structure": "a calculated one from the Materials Project"}, "ground_state": {"method": "r²SCAN", "program": "our DFT code", "energy_above_hull_meV_per_atom": 0, "magnetic_order": "none"}, "notes_on_the_results": {"notes": ["Charges from +1 to −1 were calculated, in a supercell of 152 atoms whose images lie 10.2 Å apart. There, at one mean-value k-point, away from Γ, VASP relaxed 13 defect structures with PBEsol, and then, with r²SCAN, the best at each charge that the defect held. A relaxation stops, often at its first step in the second functional, once it is predicted to gain under 4 meV more in the first or 8 meV in the second, and that gain is counted. One that runs out of steps may have up to 50 meV left. The size correction (after Kumagai and Oba) uses a static permittivity of 11.5 to 13.1 by axis. Of three sites it is on the one that is lowest at a charge of +1, by 0.23 and 0.50 eV in PBEsol. Its other charges were started only there, and on another site its levels may differ. Of the seven sites that O has, only three were calculated.", "VASP then ran HSE06 on four of the defect's structures and on the perfect cell, with the atoms held. Those are the states that were stable in r²SCAN or might become so, and the hybrid hasn't tested any other charge. The valence-band top is the perfect cell's highest level, moved by r²SCAN's step from its k-point to the true top, and the gap of 4.5 eV is HSE06's by our DFT code.", "As the Fermi level rises through the gap, the defect's charge goes from +1 to −1. (+1/−1) lies 4.09 eV above the valence-band top and 0.45 eV below the conduction-band bottom. It takes more than one electron at once, but there the charge 0 lies 0.06 eV higher, so near that a negative U isn't shown.", "Counting from the valence-band top, the study from r²SCAN's energies, in the same gap, has (+1/−1) at 3.97 eV.", "At a charge of +1, it has 2 Ga at 2.36 Å and 2 Ba at 2.93 to 3.17 Å, where O had 2 Ga at 1.85 Å and 2 Ba at 2.70 to 3.11 Å, and lies 0.3 Å off the site. At a charge of −1, it has 1 Ga at 2.21 Å and 3 Ba at 2.94 to 3.16 Å, where O had 2 Ga at 1.85 Å and 3 Ba at 2.70 to 3.31 Å (of which 1 Ga is now 3.25 Å away), and one Ga atom has moved 1.4 Å away from the defect's site.", "HSE06 often makes so wide a gap too narrow, by a few tenths of an eV or, in the widest, by over 2 eV, so levels may lie further from one edge or both than is given, and one just inside the true gap may be missed."], "on_the_method": {"known_error": "Twenty donors' levels were 0.13 eV from measured ones on average, but the eight deeper than 0.1 eV were 0.3 off and the worst 1.2."}}, "run_times": {"this_property": ["Our DFT code, r²SCAN single point (76 atoms, 15 k-points): 15 s on 16 vCPUs (AMD EPYC).", "Our DFT code, HSE06 single point with band energies (76 atoms, 6 k-points, bands at 1 k-point): 6.0 min on 32 vCPUs (Intel Xeon).", "Our DFT code, r²SCAN single point with band energies (76 atoms, 24 k-points, bands at 4 k-points): 31 s on 16 vCPUs (AMD EPYC).", "Our DFT code, r²SCAN DFPT Γ-point phonons, permittivity and Born charges with their ground state (76 atoms, 15 k-points, further k-points of its own for the field's response): 10 min on 16 vCPUs (AMD EPYC).", "pydefect, finite-size charge corrections, 18 runs: 2 to 4 s each on 4 vCPUs, summing to 55 s.", "Its runs, timed or not, include those on the perfect crystal, and the semilocal search for the defect's structures."]}}